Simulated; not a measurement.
{"formula": "C17H19ClO", "space_group": "P-1", "property": "Bader charges", "method": {"name": "r²SCAN+rVV10, with Bader's analysis of the density", "program": "our DFT code", "known_error": "In our tests on over 100 crystals, our DFT code's and VASP's mean charges of an element differed by 0.01 e in the median, and by about 0.3 e at most, in perchlorates, where our DFT code's match a calculation with all the electrons."}, "notes": ["Sites are numbered by element in the order of the structure's list, and are given only where an element's atoms differ by 0.05 e or more.", "A Bader charge is not an oxidation state: in a salt it's usually smaller, and in an alloy it also counts how the atoms share the space.", "Our own script averages the atoms' charges, and gives any maximum of the density on a bond between two like atoms of a non-metal or metalloid to those atoms.", "The remaining notes are on the crystal's structure and ground state.", "In a crystal of molecules, the gap in r²SCAN+rVV10 was typically 35 to 45% narrower than by G₀W₀ in our tests."], "structure": {"cell": {"a": 5.748, "b": 8.551, "c": 15.212, "alpha": 103.21, "beta": 97.66, "gamma": 105.65}, "sites": [["C", "2i", -0.0059, 0.2212, 0.2587], ["C", "2i", 0.0138, 0.5921, 0.1471], ["C", "2i", 0.033, 0.3407, 0.5388], ["C", "2i", 0.0678, 0.4614, 0.6218], ["C", "2i", 0.0745, 0.2051, 0.937], ["C", "2i", 0.0905, 0.5741, 0.8301], ["C", "2i", 0.0886, 0.3966, 0.2441], ["C", "2i", 0.0868, 0.0038, 0.3216], ["C", "2i", 0.1592, 0.0967, 0.709], ["C", "2i", 0.1304, 0.5293, 0.3356], ["C", "2i", 0.1623, 0.1614, 0.3058], ["C", "2i", 0.1808, 0.3716, 0.9168], ["C", "2i", 0.2002, 0.7735, 0.5029], ["C", "2i", 0.2522, 0.8798, 0.7709], ["C", "2i", 0.3283, 0.038, 0.7548], ["C", "2i", 0.3635, 0.6425, 0.378], ["C", "2i", 0.3983, 0.7645, 0.461], ["H", "2i", 0.018, 0.0986, 0.8752], ["H", "2i", 0.0802, 0.7971, 0.0284], ["H", "2i", 0.0813, 0.695, 0.2111], ["H", "2i", 0.1389, 0.6805, 0.8924], ["H", "2i", 0.1875, 0.3381, 0.5053], ["H", "2i", 0.174, 0.5897, 0.1158], ["H", "2i", 0.2161, 0.2203, 0.6972], ["H", "2i", 0.2503, 0.5507, 0.653], ["H", "2i", 0.2187, 0.9578, 0.3576], ["H", "2i", 0.2619, 0.5747, 0.8063], ["H", "2i", 0.2503, 0.4736, 0.9813], ["H", "2i", 0.2264, 0.8673, 0.5679], ["H", "2i", 0.2954, 0.3335, 0.159], ["H", "2i", 0.3389, 0.3677, 0.8843], ["H", "2i", 0.3537, 0.2398, 0.3299], ["H", "2i", 0.3875, 0.8367, 0.8069], ["H", "2i", 0.4187, 0.147, 0.5078], ["H", "2i", 0.5203, 0.1155, 0.7785], ["H", "2i", 0.4825, 0.3656, 0.6543], ["O", "2i", 0.3232, 0.4161, 0.218], ["Cl", "2i", 0.3037, 0.1608, 0.0138]], "relaxed_in": "r²SCAN+rVV10", "starting_structure": "a measured one from the Crystallography Open Database"}, "values": {"mean_charges_e": {"C": 0.01, "H": 0.07, "O": -1.14, "Cl": -0.34}, "charges_of_unlike_sites_e": {"C1": -0.04, "C2": 0.02, "C3": -0.03, "C4": -0.05, "C5": 0.09, "C6": 0.01, "C7": 0.54, "C8": -0.05, "C9": -0.05, "C10": -0.05, "C11": -0.05, "C12": 0.04, "C13": -0.05, "C14": -0.05, "C15": -0.05, "C16": -0.04, "C17": -0.06, "H1": 0.08, "H2": 0.06, "H3": 0.01, "H4": -0.01, "H5": 0.06, "H6": 0.0, "H7": 0.06, "H8": 0.05, "H9": 0.06, "H10": 0.03, "H11": 0.01, "H12": 0.06, "H13": 0.57, "H14": 0.02, "H15": 0.06, "H16": 0.05, "H17": 0.05, "H18": 0.05, "H19": 0.07}, "mean_basin_volumes_Å3": {"C": 10.0, "H": 6.3, "O": 15.5, "Cl": 32.2}}, "ground_state": {"method": "r²SCAN+rVV10", "program": "our DFT code", "energy_above_hull_meV_per_atom": 140, "magnetic_order": "none"}, "run_times": {"this_property": ["Our DFT code, r²SCAN+rVV10 single point with Bader charges (76 atoms, 80 k-points): 43 s on 16 vCPUs (Intel Xeon)."]}}